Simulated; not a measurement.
{"formula": "Sc2Se3", "space_group": "Fddd", "property": "orbital make-up of the electronic states", "method": {"name": "r²SCAN, with Löwdin's projections of the states", "program": "our DFT code", "known_error": "In our tests on 61 crystals, our DFT code and VASP agreed within 0.05 eV on a centre and 1 point on a share nine times in ten, but another choice of orbitals often changes a share by 10 to 60% of itself, and typically moves a centre by 0.1 eV, or by 0.3 for an early metal's d and 0.7 for a metal's p."}, "notes": ["Our DFT code projects the states on free atoms' orbitals, made orthogonal by Löwdin's method, and our own script averages over energy, so counts and shares are approximate.", "A shell's centre is the mean energy of the middle 80% of its filled states, over all its element's atoms, and its marks are the means around their 10% and 90% points. Its count includes its share of the bonds, so a formally empty shell has one too.", "Energies are from the valence-band top, and states are counted down to −17 eV. A shell may have gaps between its marks, so its centre is a mean and needn't be a level. Weight in a distant band can pull a mark far out, and the centre too.", "The shares of the highest filled and the lowest empty state are means over any states that are degenerate with them. Those within 0.3 eV can differ, since a flatter band nearby can outweigh that state.", "The rest of the states lies in shells that aren't named, such as most elements' outer s, or in no orbital, as between the atoms. Most metals' empty p shells aren't projected on, so their neighbours' counts and shares take in part of that weight.", "The d shell of Sc is wide enough to take in part of the neighbours' states, so its weight in the filled states can be too high.", "These states are calculated without spin–orbit coupling, which would split Se 4p."], "structure": {"origin_choice": 2, "cell": {"a": 7.724, "b": 10.882, "c": 23.079}, "sites": [["Sc", "16g", 0.125, 0.125, 0.042], ["Sc", "16g", 0.125, 0.125, 0.3762], ["Se", "16e", 0.3703, 0.125, 0.125], ["Se", "32h", 0.1199, 0.3722, 0.2066]], "relaxed_in": "r²SCAN", "starting_structure": "a calculated one from the Materials Project"}, "values": {"filled_shells": {"Sc 3d": {"electrons_per_atom": 1.6, "centre_eV": null, "lower_mark_eV": null, "upper_mark_eV": -1.2}, "Se 4p": {"electrons_per_atom": 4.7, "centre_eV": -2.34, "lower_mark_eV": -3.8, "upper_mark_eV": -1.0}}, "shares_within_0.3_eV_of_the_valence_band_top_percent": {"Se 4p": 93, "Sc 3d": 6, "the rest": 2}, "shares_within_0.3_eV_of_the_conduction_band_bottom_percent": {"Sc 3d": 90, "Se 4p": 6, "the rest": 5}, "shares_of_the_highest_filled_state_percent": {"Se 4p": 98, "Sc 3d": 1, "the rest": 1}, "shares_of_the_lowest_empty_state_percent": {"Sc 3d": 92, "Se 4p": 3, "the rest": 5}}, "ground_state": {"method": "r²SCAN", "program": "our DFT code", "energy_above_hull_meV_per_atom": 0, "magnetic_order": "none"}, "notes_on_the_results": {"notes": ["Part of Sc 3d lies far down, among the s bands, which pull its lower mark down to −8.4 eV, and can pull its centre too, which comes out at −2.54 eV, so neither is given as a value.", "The remaining notes are on the crystal's structure and ground state.", "At its size, the gap in r²SCAN is typically 20 to 40% too narrow, by our tests, and can be under half the real one."]}, "run_times": {"this_property": ["Our DFT code, r²SCAN single point with density of states (20 atoms, 5×5×5 k-mesh, 9×9×9 k-mesh for the density of states): 1.9 min on 16 vCPUs (Intel Xeon)."]}}